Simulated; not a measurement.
{"material": "A free film of tetragonal (P4₂/nmc) Hf0.5Zr0.5O2 with (100) faces, 16 layers of cations thick, at its crystal's own lattice, bare", "series": ["A free film of tetragonal (P4₂/nmc) Hf0.5Zr0.5O2 with (100) faces, at its crystal's own lattice, bare. What changes is the thickness.", "A free film of a compound in the phase tetragonal (P4₂/nmc) with (100) faces, 16 layers of cations thick, at its crystal's own lattice, bare. What changes is the compound.", "A free film of Hf0.5Zr0.5O2 with faces that come from the fluorite cube's {110}, 16 layers of cations thick, at its crystal's own lattice, bare. What changes is the phase and its face."], "method": "Plane-wave PAW DFT in VASP 6.6.1, with static nuclei and a 600 eV cutoff, on a neutral periodic film of Hf16Zr16O64 with 14 Å of vacuum and a dipole correction. It was cut from the crystal's r²SCAN+rVV10 structure (indexed on a cell of 3.580, 3.580 and 5.181 Å at 90.0°, 90.0° and 90.0°), with a face of 5.181 × 7.160 Å at 90.0°. Hf and Zr fill alternate planes, which cross the film. Energies are on a 2×1 k-mesh that is shifted off Γ. Levels are on a 2×2 one with Γ, which can miss a band's edge, and so are HSE06's energies, as differences from r²SCAN+rVV10's. One-shot HSE06 is HSE06's energy and levels on r²SCAN+rVV10's orbitals, without self-consistency. There is no vibrational energy, substrate or electrode. The learned potential PET-MAD, with an electrostatic term of ours, relaxed 237 arrangements of a face on 1 cut between the layers of cations, with the inside held, and then 10 whole films. It also relaxed 7 starts made from the forms that like films take at another thickness or strain, in a smaller cell or in a like compound, or from its own with Hf and Zr exchanged. With steps from PET-MAD, r²SCAN+rVV10 relaxed 1 structure. No larger cell was searched, and no other phase unless this film or a like one fell into it. Every atom was free, with no symmetry. The other functionals' values are single points on that structure and on its crystal's. By our own marks, a film keeps its phase if at most a twentieth of its middle layers' bonds break, as few are new, and as vectors they lie within 0.3 Å of the crystal's on average, and keep 40% of the differences between their lengths. A bond that moves by over 1.2 Å counts as broken.", "known_errors": ["r²SCAN+rVV10's bare surface energies, as means over Wulff shapes, against 17 measured on oxides, nearly all by calorimetry on powders: 28% off on average (our mark is 25%), and 7 are too large in size; the changes between them are 79% off (mark 50%), and 37 of 49 go the right way. This missed our marks. The measurements disagree too: monoclinic ZrO2 has 3.45 J/m² by its heat of solution (Radha et al., 2009), and 1.93 by that of adsorbing water (Drazin and Castro, 2015).", "r²SCAN+rVV10's shifts of the outer atoms, against 18 from diffraction on TiO2, Al2O3, MgO and ZnO: 64% off on average (our mark is 40%), and 12 are too large in size; 16 of 18 have the right sign. This missed our marks.", "The crystals' ionisation energies in HSE06, one-shot or self-consistent, against 9 from photoemission on oxides and GaN: 7% off on average (our mark is 10%), and 3 are too large in size; the changes between them are 71% off (mark 50%), and 24 of 27 go the right way. This missed our marks.", "A search with twice the effort, from another seed, found a lower form, by over 0.02 J/m², in 0 of 40 bare films that keep their phase. The largest gain was 0.00 J/m², or 0% of their mean surface energy.", "The records give the forms so found, but a film with no such start may have missed as much.", "In PBEsol, Quantum ESPRESSO's energies for each area differ from VASP's by 1.1% on average, in 82 of our bare films.", "On average over the 306 of our bare Hf0.5Zr0.5O2 films that had both, one-shot HSE06 differs from self-consistent HSE06 by 0.2% in the energy for each area, +0.05 eV (+0.6%) in the ionisation energy and +0.13 eV (+2.4%) in the gap."], "thickness_at_the_crystal's_density_nm": 2.86, "r²SCAN+rVV10_phase": "Of the 128 bonds that its middle has as cut, it has broken 2, and it has made 0 new. As vectors they lie 0.09 Å from the crystal's, and have 105% of the differences between their lengths. The coordination there is 6.7. So it keeps its phase.", "energies": {"about": "The film's energy over that of its crystal, for the area of its two faces, so it's their mean.", "surface_energy_J_per_m2": {"r²SCAN+rVV10": 1.683, "r²SCAN": 1.405, "PBEsol": 1.297, "LDA": 1.56, "one-shot HSE06": 1.262, "spread_as_percent_of_the_main_value": 25}, "the_compound's_usual_phase": "monoclinic (P2₁/c)", "the_film's_energy_over_that_phase's_crystal_meV_per_cation": {"r²SCAN+rVV10": 338.0, "r²SCAN": 317.0, "PBEsol": 294.4, "LDA": 310.3, "one-shot HSE06": 308.1}, "its_own_crystal's_part_of_that_meV_per_cation": {"r²SCAN+rVV10": 94.5, "r²SCAN": 113.7, "PBEsol": 106.7, "LDA": 84.5, "one-shot HSE06": 125.5}}, "r²SCAN+rVV10_stress": {"about": "The film's stress beyond its crystal's, as the mean of its two faces. It's positive where a face would shrink, and x is along the cell's first axis.", "surface_stress_N_per_m": {"xx": -5.34, "yy": 9.25, "xy": -0.08}}, "levels_eV": {"the_top's_vacuum_over_the_bottom's": {"r²SCAN+rVV10": 0.0, "r²SCAN": 0.0, "PBEsol": 0.0, "LDA": 0.0}, "about_the_edges": "Against the vacuum beside each face. The film's own edges are its last filled and first empty levels, wherever in the film they lie. The crystal's edges are those of the bulk, placed by the mean potential at the middle layers' cations, so they leave out surface states and confinement.", "the_film's_own_edges": {"r²SCAN+rVV10": {"top": {"ionisation_energy": 5.87, "electron_affinity": 1.89}, "bottom": {"ionisation_energy": 5.87, "electron_affinity": 1.89}, "gap": 3.98}, "one-shot HSE06": {"top": {"ionisation_energy": 6.63, "electron_affinity": 1.46}, "bottom": {"ionisation_energy": 6.63, "electron_affinity": 1.46}, "gap": 5.17}}, "the_crystal's_edges": {"r²SCAN+rVV10": {"top": {"ionisation_energy": 6.2, "electron_affinity": 1.39}, "bottom": {"ionisation_energy": 6.2, "electron_affinity": 1.39}, "gap": 4.81}, "one-shot HSE06": {"top": {"ionisation_energy": 6.9, "electron_affinity": 0.88}, "bottom": {"ionisation_energy": 6.9, "electron_affinity": 0.88}, "gap": 6.01}}}, "r²SCAN+rVV10_structure": {"about": "Coordinations are Hoppe's effective ones, with their weighted bond lengths. An anion's charge is Bader's, with its hydrogens'. A face's anions are those down to 1.2 Å under its outer layer of cations.", "space_group_within_0.05_A": "P-1", "its_cut_leaves_two_like_faces": true, "the_crystal": {"coordination": 6.7, "bond_A": 2.15, "bader_charge_e": 2.68, "anions": ["8 O on 4 cations at 2.22 Å, -1.34 e"]}, "layers_of_cations_from_the_top": {"coordination": [5.6, 6.6, 6.1, 6.6, 6.3, 6.7, 6.6, 6.7, 6.7, 6.6, 6.7, 6.4, 6.7, 6.1, 6.6, 5.6], "bond_A": [2.108, 2.138, 2.109, 2.144, 2.131, 2.15, 2.146, 2.15, 2.15, 2.146, 2.15, 2.132, 2.144, 2.109, 2.138, 2.108], "bader_charge_e": [2.61, 2.64, 2.65, 2.68, 2.67, 2.68, 2.68, 2.68, 2.68, 2.68, 2.68, 2.67, 2.68, 2.65, 2.64, 2.61]}, "spacings_between_them_A": [1.199, 2.387, 1.452, 2.067, 1.627, 1.911, 1.704, 1.869, 1.706, 1.908, 1.631, 2.062, 1.455, 2.385, 1.199], "their_changes_from_the_crystal's_percent": [-33.0, 33.4, -18.9, 15.4, -9.1, 6.8, -4.8, 4.4, -4.7, 6.6, -8.9, 15.2, -18.7, 33.3, -33.0], "each_face's_anions_and_any_foreign_ones_inside": {"top": ["4 O on 3 cations at 2.15 Å, -1.32 e"], "bottom": ["4 O on 3 cations at 2.15 Å, -1.32 e"]}, "cell_A": [[5.181, 0.0, 0.0], [0.0, 7.16, 0.0], [0.0, 0.0, 41.3]], "fractional_positions": {"O": "0.4426 0.5035 0.8306; 0.4387 0.9954 0.8305; 0.9714 0.5014 0.8291; 0.9699 0.9972 0.8287; 0.4911 0.2521 0.7869; 0.4844 0.7466 0.7855; 0.9716 0.7465 0.7839; 0.9769 0.2525 0.7838; 0.7882 0.4962 0.7415; 0.7967 0.0023 0.7414; 0.2872 0.0026 0.7382; 0.2786 0.4973 0.7370; 0.8605 0.7512 0.6956; 0.8537 0.2479 0.6956; 0.3693 0.7535 0.6955; 0.3612 0.2459 0.6949; 0.7245 0.9979 0.6529; 0.7339 0.5013 0.6524; 0.2318 0.5017 0.6516; 0.2206 0.9976 0.6499; 0.8148 0.7490 0.6085; 0.3208 0.2530 0.6084; 0.8184 0.2500 0.6083; 0.3167 0.7462 0.6081; 0.7061 0.4990 0.5655; 0.2086 0.0014 0.5651; 0.7088 0.0001 0.5651; 0.2049 0.4977 0.5643; 0.3029 0.7518 0.5219; 0.8003 0.2494 0.5217; 0.3006 0.2472 0.5215; 0.8019 0.7495 0.5213; 0.6955 0.9994 0.4787; 0.1970 0.5018 0.4784; 0.6973 0.4996 0.4782; 0.1946 0.9971 0.4780; 0.2932 0.2513 0.4357; 0.7889 0.7489 0.4349; 0.2891 0.7476 0.4348; 0.7921 0.2499 0.4344; 0.1818 0.0030 0.3918; 0.6801 0.4990 0.3917; 0.1777 0.4960 0.3916; 0.6836 0.0000 0.3915; 0.2785 0.7514 0.3501; 0.2671 0.2474 0.3483; 0.7651 0.2478 0.3475; 0.7747 0.7512 0.3470; 0.1391 0.5033 0.3051; 0.1312 0.9956 0.3045; 0.6465 0.5011 0.3044; 0.6398 0.9979 0.3043; 0.2220 0.2518 0.2630; 0.2135 0.7466 0.2618; 0.7040 0.7467 0.2586; 0.7125 0.2528 0.2585; 0.5241 0.4966 0.2162; 0.5294 0.0026 0.2161; 0.0168 0.0024 0.2145; 0.0100 0.4969 0.2131; 0.5312 0.7519 0.1713; 0.5296 0.2476 0.1709; 0.0624 0.7536 0.1695; 0.0585 0.2455 0.1694", "Zr": "0.2207 0.2513 0.8219; 0.7071 0.9984 0.7926; 0.0922 0.7512 0.7349; 0.5677 0.4988 0.6993; 0.0350 0.2504 0.6497; 0.5185 0.9991 0.6101; 0.0097 0.7497 0.5639; 0.5012 0.4993 0.5226; 0.9967 0.2497 0.4774; 0.4882 0.9993 0.4361; 0.9802 0.7500 0.3899; 0.4641 0.4986 0.3503; 0.9327 0.2504 0.3008; 0.4083 0.9980 0.2651; 0.7940 0.7506 0.2074; 0.2803 0.4976 0.1781", "Hf": "0.2205 0.7478 0.8213; 0.7098 0.5004 0.7925; 0.0847 0.2487 0.7346; 0.5740 0.0008 0.6999; 0.0302 0.7485 0.6495; 0.5230 0.5002 0.6102; 0.0076 0.2492 0.5639; 0.5034 0.9998 0.5227; 0.9942 0.7491 0.4773; 0.4903 0.4999 0.4360; 0.9755 0.2489 0.3898; 0.4687 0.0006 0.3504; 0.9263 0.7483 0.3001; 0.4158 0.5004 0.2653; 0.7912 0.2486 0.2075; 0.2806 0.0012 0.1787"}}, "run_times": ["a crystal's r²SCAN+rVV10 relaxation in VASP, with steps from PET-MAD, 2 runs (12 atoms): 255 to 258 s each on 16 vCPUs (AMD EPYC).", "a search of the faces with the learned potential PET-MAD, 2 runs (96 atoms): 146 to 231 s each on 16 vCPUs (Intel Xeon).", "a film's r²SCAN+rVV10 relaxation in VASP, with steps from PET-MAD, 2 runs (96 atoms): 850 to 2,497 s each on 32 vCPUs (AMD EPYC).", "relaxations with the learned potential PET-MAD, 2 runs (96 atoms): 77 to 79 s each on 8 vCPUs (AMD EPYC, Intel Xeon).", "a film's single points in VASP, in r²SCAN+rVV10, r²SCAN, PBEsol and the LDA, with Bader's charges by critic2 (96 atoms): 1,980 s on 32 vCPUs (AMD EPYC).", "a film's one-shot HSE06 single point in VASP, after one in r²SCAN+rVV10 (96 atoms): 1,972 s on 32 vCPUs (Intel Xeon).", "a crystal's single points in VASP, in r²SCAN+rVV10, r²SCAN, PBEsol and the LDA, with Bader's charges by critic2 (12 atoms): 167 s on 8 vCPUs (AMD EPYC).", "a crystal's one-shot HSE06 single point in VASP, after one in r²SCAN+rVV10, 3 runs (12 atoms): 121 to 210 s each on 8 vCPUs (AMD EPYC, Intel Xeon).", "a crystal's single points in VASP, in r²SCAN+rVV10, r²SCAN, PBEsol and the LDA, with Bader's charges by critic2, 2 runs (12 atoms): 173 to 322 s each on 16 vCPUs (AMD EPYC)."]}